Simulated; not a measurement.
{"formula": "In2AlVO6", "space_group": "R3", "property": "effective masses", "method": {"name": "r²SCAN+U without spin–orbit coupling or phonons, as the bare bands' conductivity masses, averaged over each edge's carriers at 300 K", "program": "The DFT code and BoltzTraP2 26.3.1"}, "notes": ["A carrier's mass is the harmonic mean over directions.", "The distance to the next band is the least at one k-point, among the states within 0.1 eV of the edge.", "The masses are averaged over magnetic domains.", "Spin–orbit coupling on its heavy atoms can change the masses markedly.", "The moments are held in their order, which a real crystal may have lost at 300 K. Another order, even of nearly the same energy, can halve or double a heavy mass.", "These masses can depend strongly on the U, and with the same U two codes differed by a quarter in one of our tests. Real carriers in such a crystal may hop as small polarons, which are left out.", "The remaining notes are on the crystal's structure and ground state.", "In our tests on oxides, the gap in r²SCAN with a U missed measured ones by 0.5 eV on average, and was about as often too wide as too narrow.", "r²SCAN+U can choose the wrong magnetic order, or give one to a crystal that really has none."], "caution": "Some of these results are doubtful; see the notes after them.", "structure": {"cell": {"a": 5.218, "c": 13.693}, "sites": [["In", "3a", 0, 0, 0], ["In", "3a", 0, 0, 0.4993], ["Al", "3a", 0, 0, 0.7159], ["V", "3a", 0, 0, 0.2168], ["O", "9b", 0.0541, 0.7173, 0.7854], ["O", "9b", 0.0639, 0.3574, 0.2897]], "relaxed_in": "r²SCAN+U (U = 1 eV on V)", "starting_structure": "a calculated one from the Alexandria database"}, "values": {"electron_mass_mₑ": 0.54, "electron_masses_by_direction_mₑ": {"in the ab plane": 0.45, "along c": 0.9}, "electron_density_of_states_mass_mₑ": 0.49, "effective_density_of_conduction_states_at_300_K_per_cm3": 8.7e+18, "distance_to_the_next_conduction_band_of_its_spin_eV": 0.28, "hole_mass_mₑ": 5.6, "hole_masses_by_direction_mₑ": {"in the ab plane": 5.1, "along c": 6.8}, "hole_density_of_states_mass_mₑ": 6.4, "effective_density_of_valence_states_at_300_K_per_cm3": 4e+20, "distance_to_the_next_valence_band_of_its_spin_eV": 0.06}, "ground_state": {"method": "r²SCAN+U", "program": "dft", "energy_above_hull_meV_per_atom": 57, "magnetic_order": "antiferromagnetic"}, "notes_on_the_results": {"notes": ["The gap of these bands, 1.34 eV, is well under HSE06's, 2.50, but HSE06 can overstate the gaps of such compounds, so either may be the nearer.", "The magnetic cell is twice as large as the crystal's primitive cell. That folds the bands, so the next band can be the same one, brought from another wavevector."], "on_the_method": {"known_error": "We have no test on magnets or on bands as narrow as its holes', whose masses depend strongly on the functional and the U, and whose real carriers often hop as small polarons."}}, "run_times": {"this_property": ["r²SCAN+U single point with band energies, 5 runs (20 atoms, 256 k-points, spin-polarised): from 59 s (bands at 132 k-points) to 1.7 min (bands at 320 k-points) on 16 vCPUs (AMD EPYC), summing to 6.8 min.", "BoltzTraP2, band interpolation and Boltzmann transport (20 atoms, 8 bands, 555 irreducible k-points): 12 s on 4 vCPUs (AMD EPYC).", "Together these used 1.8 vCPU-hours."]}}